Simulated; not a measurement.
{"formula": "Cs3Tl2I2Br5", "space_group": "I4/mmm", "property": "optical response and colour of a metal", "method": {"name": "r²SCAN+rVV10", "program": "dft", "known_error": "In our tests on 21 metals, its reflectance near 633 nm missed the measured one by 4 percentage points in the median, but by 19 to 28 in copper, TiN and AuAl₂, and in an earlier test by 38 in VN."}, "notes": ["The spectrum is that of independent particles, without local fields or spin–orbit coupling. The free electrons' damping isn't calculated, but taken as 0.1 eV. The transitions between bands are smeared by 0.1 eV, and their lifetimes, which would smooth peaks and dips, are left out.", "A reflectance is a flat surface's at normal incidence, and the colour is that of its mirror reflection in daylight. They and ε are means over polarisations. The film is free-standing and has that mean ε, and the sunlight is AM1.5G. The sphere is far smaller than the wavelength, and a value for a range is a mean over photon energy. The dip is the lowest clear local minimum from 390 to 750 nm, and its place is only rough.", "The lowest plasmon is taken as the first energy at which ε₁ rises through zero with an ε₂ under 2, or under 5 if that zero is sharp. The strongest peak of energy loss can lie far higher."], "caution": "Some of these results are doubtful; see the notes after them.", "structure": {"cell": {"a": 5.738, "c": 30.126}, "sites": [["Cs", "2a", 0, 0, 0], ["Cs", "4e", 0, 0, 0.1736], ["Tl", "4e", 0, 0, 0.4031], ["I", "4e", 0, 0, 0.3004], ["Br", "2b", 0, 0, 0.5], ["Br", "8g", 0, 0.5, 0.092]], "relaxed_in": "r²SCAN+rVV10", "starting_structure": "a calculated one from the Alexandria database"}, "values": {"unscreened_plasma_energy_of_free_electrons_eV": 2.04, "least_unscreened_plasma_energy_over_polarisations_eV": 0.07, "polarisation_of_plasmon_and_onset": "across c", "lowest_plasmon_eV": 1.2, "interband_onset_eV": 1.94, "width_of_clear_window_above_plasmon_eV": 0.73, "reflectance_percent": {"450 nm": 9, "550 nm": 13, "633 nm": 13, "650 nm": 12}, "permittivity_at_633_nm": {"ε1": 4.0, "ε2": 1.5}, "dip_in_reflectance": {"wavelength_nm": 470, "reflectance_percent": 8}, "interband_ε2": {"0.5 eV": 7.3, "0.75 eV": 2.1, "1 eV": 0.0, "1.25 eV": 0.0, "1.5 eV": 0.08, "2 eV": 1.6, "3 eV": 1.5, "5 eV": 1.0}, "colour_CIELAB": {"L*": 43, "a*": 0, "b*": 10, "C*": 10}, "sunlight_absorbed_by_an_opaque_piece_percent": 77, "daylight_through_a_10_nm_film_percent": 79, "width_of_hyperbolic_range_eV": 0.2, "absorption_of_a_small_sphere_in_water_um2_per_um3": {"400 to 700 nm": 8.3, "700 to 1350 nm": 6.4}, "mean_interband_ε2_from_800_to_2500_nm": 1.9}, "ground_state": {"method": "r²SCAN+rVV10", "program": "dft", "energy_above_hull_meV_per_atom": 27, "magnetic_order": "none"}, "notes_on_the_results": {"notes": ["The free electrons' plasma energy is 2.04 eV (2.5 across c and 0.1 along c). The plasmon is given for light polarised across c, where the crystal conducts best. With the transitions between bands, the lowest plasmon lies at 1.20 eV, where that polarisation's ε₁ rises through zero and ε₂, with the free electrons' part, is 0.36. By axis, the lowest plasmons are: 1.20 eV across c and 0.97 eV along c.", "Up to 8 eV, the mean ε₂ of the transitions between bands has local peaks of 10 at 0.6 eV, 2.4 at 2.2 eV, 2.4 at 3.3 eV and 1.2 at 4.5 eV. For light polarised across c, the ε₂ of the transitions between bands first reaches 1 at 1.94 eV. It stays under 1 from the plasmon up to 1.94 eV, which is a clear window of 0.73 eV.", "At 633 nm, depending on the polarisation, it reflects 11% across c and 16% along c, a contrast of 5 points.", "Between 0.5 and 5 eV, a small sphere of it in water absorbs with its most prominent peak at 0.86 eV, where its cross-section for each volume is 117 μm² per μm³ and ε is −3.4 + 0.38i for the polarisation that absorbs most. The sphere's plasmon needs ε₁ near −3.5 and a small ε₂.", "From 0.3 eV, the lowest energy that is looked at, to 0.50 eV the crystal is hyperbolic: ε₁ is negative for one polarisation and positive for another, and in both larger in size than ε₂. The loss matters least at 0.41 eV, where ε is −31 + 8.6i across c and 24 + 5.8i along c. Its upper end is set by the positive ε₁, and just beyond it ε is 21 + 24i along c.", "Along the direction that has next to no free electrons, ε₁ is negative near 0.8 eV, just above a strong transition between bands. Local fields would move that resonance up, and its lifetime, which the smearing here gives no far tail, would weaken it. So a contrast, a colour or a hyperbolic range that rests on it is unreliable.", "The remaining notes are on the crystal's structure and ground state.", "In our runs, under 1% of the halogen-rich crystals that began from a measured structure were metals without moments. So the real crystal may distort, split its valences or take moments, and have a gap, though HSE06 seldom opened one in such a metal's own structure."]}, "run_times": {"this_property": ["r²SCAN+rVV10 single point with independent-particle optics (12 atoms, 128 k-points, 64-point k-mesh for the optics, 191 bands, k·p interpolation between the k-points): 4.0 min on 4 vCPUs (Intel Xeon)."]}}